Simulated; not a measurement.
{"formula": "NaTa(AsO4)2", "space_group": "C2/m", "property": "refractive index and optical absorption", "method": {"name": "r²SCAN by independent particles, moved to HSE06's gap, without excitons, local fields, phonons or spin–orbit coupling", "program": "dft", "known_error": "In our tests on 54 crystals with direct gaps over 1.2 eV, it missed the refractive index measured below the gap by 3% on average, while Abbe numbers were about a quarter too high, and absorption near the edge was often only half the measured."}, "notes": ["The onsets share the error of HSE06's gap. In our tests on 25 oxides of early transition metals to which it gave 2 to 4 eV, HSE06 missed the measured gap, mostly an edge of absorption, by 0.4 eV on average, and was usually too wide.", "Coordinates of k are in the reciprocal axes of the conventional cell.", "The remaining notes are on the crystal's structure and ground state.", "The gap in r²SCAN is typically 20 to 30% too narrow, by our tests."], "values": {"refractive_index_at_long_wavelengths": 1.8, "electronic_permittivity": 3.23, "refractive_index_at_589_nm": 1.83, "refractive_index_at_589_nm_by_polarisation": {"along b": 1.81, "at 6° from a": 1.82, "nearly perpendicular to the ab plane": 1.85}, "birefringence_at_long_wavelengths": 0.038, "birefringence_at_589_nm": 0.037, "abbe_number": 34, "onset_of_direct_absorption_at_1_per_μm_eV": 4.76, "onset_above_band_gap_eV": 0.78, "onset_of_direct_absorption_at_10_per_μm_eV": 5.51, "direct_absorption_at_589_nm_per_μm": 0, "efficiency_of_an_ideal_solar_cell_0.5_μm_thick_by_direct_absorption_percent": 0.0}, "structure": {"cell": {"a": 8.45, "b": 5.517, "c": 7.188, "beta": 90.16}, "sites": [["Na", "2a", 0, 0, 0], ["Ta", "2c", 0, 0, 0.5], ["As", "4i", 0.3544, 0, 0.2624], ["O", "4i", 0.225, 0, 0.445], ["O", "4i", 0.2775, 0, 0.0563], ["O", "8j", 0.0291, 0.251, 0.6956]], "relaxed_in": "r²SCAN", "starting_structure": "a calculated one, made by putting other elements into a structure from the Materials Project or the Crystallography Open Database and relaxing it with the learned potential PET-OMat"}, "ground_state": {"method": "r²SCAN", "program": "dft", "energy_above_hull_meV_per_atom": 36, "magnetic_order": "none"}, "notes_on_the_results": {"notes": ["Every transition is moved up by 1.15 eV, which makes the least direct gap 3.99 eV, as in HSE06. That is also its band gap.", "The transition across r²SCAN's least direct gap, at the zone-boundary point k = (1, 0, −0.5), is weak: its Kane energy 2|p|²/m is 0.11 eV, as a mean over polarisations. The first transition at that point whose mean Kane energy is 1 eV or more lies 2.09 eV higher.", "Direct absorption that is under 1 per μm, but can still matter in a thick piece, begins at the least direct gap of 3.99 eV.", "Some polarisation reaches 1 per μm at 4.01 eV, and at 5.02 eV all of them do, a spread of 1.00 eV. The first polarisation lies along b and the last at 37° from a, 90° apart. In between, the strongest absorption falls back to 0.88 per μm, at 4.62 eV.", "Up to 11 eV, the mean ε₂, smoothed by 0.1 eV, has peaks of 3.9 at 6.8 eV and 3.0 at 9.0 eV."]}, "run_times": {"this_property": ["HSE06 single point with band energies (12 atoms, 64 k-points, bands at 3 k-points): 19 s on 16 vCPUs (Intel Xeon).", "r²SCAN single point with independent-particle optics (12 atoms, 96 k-points, 48-point k-mesh for the optics, 92 bands, k·p interpolation between the k-points): 38 s on 4 vCPUs (Intel Xeon).", "r²SCAN single point with independent-particle optics (12 atoms, 96 k-points, 1 k-point for the optics, 25 empty bands): 18 s on 4 vCPUs (Intel Xeon).", "Together these used 8.8 vCPU-minutes."]}}